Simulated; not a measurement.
{"formula": "Rh2VSn", "space_group": "I4/mmm", "property": "relaxed structure and ground state", "method": {"name": "HSEsol", "program": "dft", "in_general": "The crystal is relaxed with density functional theory in a plane-wave PAW code, using HSEsol, a hybrid of PBEsol with a quarter of exact exchange at short range, with spin. DFT starts from a learned potential's guess (PET-MAD or PET-OMat) where that lies near the starting structure, and from the starting structure too where the guess goes far. A few collinear magnetic orders are tried wherever a moment survives, and the relaxation keeps the starting symmetry unless such an order lowers it. All this is at 0 K, for perfectly ordered crystals, without zero-point energy, spin–orbit coupling, a Hubbard U or long-range dispersion forces. Here r²SCAN relaxes each crystal first and searches its magnetic orders. HSEsol then relaxes it again on a coarser k-mesh, and its energy is corrected to the usual mesh by the change that r²SCAN shows between the two. In HSE06, where we tested it, that leaves an error of about 2 meV per atom in an insulator, and up to 20 in a metal. Where both functionals give a crystal no moments and a gap of over 0.15 eV, and r²SCAN shows that the coarser mesh displaces its structure, that is corrected in the same way.", "caveats": ["In a magnetic alloy or element, HSEsol has several states of the d orbitals, and one of lower symmetry may lie below this one. In our tests in HSE06 one did in four of eight such metals, by 0.04 to 0.21 eV per atom. Opposed spins can themselves lower the symmetry and reach such a state, so the difference between the two orders may be off by as much.", "HSEsol keeps HSE06's screening length, which HSE06's authors chose partly by its agreement with 13 solids' measured band gaps."]}, "notes": ["In a magnetic alloy or element, HSEsol has several states of the d orbitals, and one of lower symmetry may lie below this one. In our tests in HSE06 one did in four of eight such metals, by 0.04 to 0.21 eV per atom. Opposed spins can themselves lower the symmetry and reach such a state, so the difference between the two orders may be off by as much.", "HSEsol began from r²SCAN's result, and ran on a coarser k-mesh. Its energy is corrected to the usual mesh by the change that r²SCAN shows between the two, which in a metal leaves it uncertain by 5 to 20 meV per atom."], "structure": {"cell": {"a": 4.145, "c": 6.91}, "sites": [["Rh", "4d", 0, 0.5, 0.25], ["V", "2a", 0, 0, 0], ["Sn", "2b", 0, 0, 0.5]], "relaxed_in": "HSEsol", "starting_structure": "a measured one from the Crystallography Open Database", "before_relaxation": {"space_group": "I4/mmm", "cell": {"a": 4.062, "c": 7.291}, "sites": [["Rh", "4d", 0, 0.5, 0.25], ["V", "2a", 0, 0, 0], ["Sn", "2b", 0, 0, 0.5]]}}, "values": {"volume_Å3_per_atom": 14.84, "density_g_per_cm3": 10.5, "formation_energy_eV_per_atom": -0.77, "band_gap_eV": 0.0, "magnetic_order": "antiferromagnetic", "net_spin_moment_μB_per_formula_unit": 0.0, "largest_atomic_spin_moment_μB": 1.99}, "measured": ["Measured at an unlisted temperature: a = 4.062 Å and c = 7.291 Å (Suits, Solid State Communications 18, 423, 1976; COD 1522974). The relaxed volume is 1.3% smaller."], "notes_on_the_results": {"notes": ["Relaxed Rh₂VSn: space group I4/mmm, 4 atoms in the primitive cell, 14.84 Å³ per atom, 10.50 g/cm³", "Neighbours: Rh has 4 V at 2.70 Å, 4 Sn at 2.70 Å and 4 Rh at 2.93 Å [cuboctahedron]. V has 8 Rh at 2.70 Å and 4 Sn at 2.93 Å [cuboctahedron]. Sn has 8 Rh at 2.70 Å and 4 V at 2.93 Å [cuboctahedron].", "Formation energy: −0.770 eV per atom, from fcc Rh (space group Fm-3m), bcc V (space group Im-3m, ferromagnetic in the lowest state that our search found in HSEsol, unlike the real metal) and grey Sn (space group Fd-3m).", "Magnetism: undecided, since HSEsol can't rank its best parallel and opposed orders. The results here are for the one that is antiferromagnetic, with no net moment. Spins are opposed in all of the V–V pairs at 4.15 Å and in half at 4.53 Å. The spins form (111) layers 1.3 Å apart, two up and two down. The moments within atomic spheres, whose radii are about 0.4 of each atom's shortest bond and so grow with it, are V ±1.99 μB. r²SCAN searched the magnetic orders from nine collinear starts, and its best with opposed spins was then relaxed in HSEsol, as were parallel spins. In HSEsol it lies 35 meV per V below them, give or take 80 on these k-meshes, which is too little to rank them. The order that can't be ranked against this one has a net moment. In r²SCAN itself, the best order with opposed spins lies 7.0 meV per V below parallel spins.", "r²SCAN had relaxed the crystal to 15.23 Å³ per atom.", "Band gap (HSEsol): none, so it is a metal."]}, "run_times": {"this_calculation": ["r²SCAN single point, 13 runs: from 5 s (4 atoms, 8×8×8 k-mesh, spin-polarised) to 21 s (16 atoms, 144 k-points, spin-polarised, light settings) on 4 vCPUs, summing to 2.5 min.", "r²SCAN single point, 6 runs (spin-polarised): from 7 s (16 atoms, 144 k-points, light settings) to 50 s (8 atoms, 1,728 k-points) on 16 vCPUs, summing to 2.4 min.", "r²SCAN relaxation (4 atoms, 600 k-points, spin-polarised, 5 steps): 12 s on 4 vCPUs (AMD EPYC).", "r²SCAN relaxation, 4 runs (spin-polarised): from 16 s (4 atoms, 3,456 k-points, 5 steps) to 57 s (8 atoms, 1,728 k-points, 4 steps) on 16 vCPUs, summing to 2.4 min.", "HSEsol single point, 2 runs (16 atoms, 128 k-points, spin-polarised): 3.5 to 19 min each on 32 vCPUs.", "HSEsol single point, 2 runs (4 atoms, 8×8×8 k-mesh, spin-polarised): 2.3 to 3.2 min each on 16 vCPUs.", "HSEsol relaxation (16 atoms, 128 k-points, spin-polarised, 6 steps): 34 min on 32 vCPUs (Intel Xeon).", "HSEsol relaxation (4 atoms, 8×8×8 k-mesh, spin-polarised, 6 steps): 7.4 min on 16 vCPUs (AMD EPYC).", "Together these used 35 vCPU-hours."]}}